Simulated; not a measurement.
{"formula": "PdP2", "space_group": "Pa-3", "property": "spin–orbit splittings at the band edges", "method": {"name": "r²SCAN with spin–orbit coupling", "program": "dft", "known_error": "In our tests on 11 semiconductors with no atom heavier than tellurium, r²SCAN's split-off energies were typically 5% under the measured ones (in Carrier and Wei, arXiv:cond-mat/0403409), while its gaps are usually too narrow, and its spin splittings have had only one test against measurement (Sakano et al., arXiv:1205.3005)."}, "notes": ["The bands, and so the gap, were made self-consistent with spin–orbit coupling, with no atom moved.", "The crystal has an inversion, which with time reversal keeps every level twofold, so no band's spins are split.", "Coordinates of k are in the reciprocal axes of the conventional cell."], "caution": "The crystal's structure or ground state is in some doubt; see the notes after the results.", "structure": {"cell": {"a": 5.741}, "sites": [["Pd", "4a", 0, 0, 0], ["P", "8c", 0.3907, 0.3907, 0.3907]], "relaxed_in": "r²SCAN", "starting_structure": "a calculated one from the Alexandria database"}, "values": {"r²SCAN_gap_without_the_coupling_eV": 0.17, "r²SCAN_gap_with_the_coupling_eV": 0.16, "valence_top_at": "near k = (0.39, 0, 0.38)", "conduction_bottom_at": "R", "valence_spin_splitting_meV": 0, "valence_spin_splitting_coefficient_α_eV_Å": 0, "conduction_spin_splitting_meV": 0, "conduction_spin_splitting_coefficient_α_eV_Å": 0}, "measured": ["Measured on PdP2 (C2/c): band gap 0.65 eV."], "ground_state": {"method": "r²SCAN", "program": "dft", "energy_above_hull_meV_per_atom": 59, "magnetic_order": "none"}, "notes_on_the_results": {"notes": ["Without the coupling, neither edge is a threefold level that lies clear of the other bands, so no split-off energy is given.", "The remaining notes are on the crystal's structure and ground state.", "The crystal lies 59 meV per atom above another structure of this formula, one from the Materials Project in space group C2/c.", "In r²SCAN, a gap as narrow as this crystal's is often half the real one, or less."]}, "run_times": {"this_property": ["r²SCAN+SOC single point with band energies (12 atoms, 5×5×5 k-mesh, with a search for the band edges over many further k-points): 7 s on 16 vCPUs (AMD EPYC)."]}}